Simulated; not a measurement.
{"material": "amorphous SiO₂/largely crystalline HfO₂ with an oxide layer of 75% Nb and 25% Th", "family": "dipole layers between amorphous silica and largely crystalline hafnia", "design": {"dopant": "Nb", "codopant": "Th", "share": 25}, "added_cations_1e14_per_cm2": {"Nb": 5.44, "Th": 1.81}, "method": "Learned potentials made this structure. NEP89 quenched the two films, and PET-MAD relaxed them, and then, with every mass set to 25 u, melted the middle of the stack at 5000 K, held it at 3200 K for 4.5 ps, cooled it to 1400 K in 9 ps and then to 100 K, and relaxed it. r²SCAN at 500 eV (PAW, Γ point, dipole correction) then relaxed it for up to 12 steps, towards 0.12 eV/Å. Atoms tagged 0 stayed where the potentials put them, and those tagged 2 moved as one body. The undoped stacks' and crystalline oxides' values were calculated beforehand in the DFT code, with the same PAW files. A threshold shift is the vacuum step of a blank, which is the same stack with a layer of HfO₂, less this stack's.", "check_against_measurements": "This method missed its check: for six elements, differences between mean shifts were 0.32 V off, where 0.25 was allowed and predicting no change gives 0.44. That supports a large change's direction, and not its size. The other quantities are unchecked. No measured shift was compared for Nb. No measured shift was compared for Th.", "limits": "There is no silicon channel, gate metal or fixed charge, and the layer was put at the interface by hand. The potentials have no explicit long-range electrostatics. PET-MAD's energies favour large dipoles more than r²SCAN's do, so it probably exaggerates differences between layers. The slab's free faces can set its gap. The melt's height is fixed by an assumed volume for each oxide, which the added thickness mostly repeats.", "note": "This is one small glass. Its step scatters from glass to glass by 0.6 to 1.2 V, depending on the layer, so only the mean of many is a prediction. A state's shares are as the DFT code divides it among the atoms, and another division would give other shares.", "zero_of_the_shifts": "The blank only adds HfO₂ to HfO₂, which should shift nothing, yet its vacuum step lies 0.26 ± 0.05 V from that of the stack with no layer, for an unknown cause. So the zero of these shifts is unsure by about that much, and those from the blank were mostly more negative than the measured ones. This layer's mean shift is negative from the blank and positive from the stack with no layer, so the calculation doesn't show which way it moves a threshold.", "threshold_shift_of_all_cells_V": {"mean": -0.131, "standard_error": 0.058, "cells": 126, "mean_from_the_stack_with_no_layer": 0.15}, "r2SCAN": {"vacuum_step_hafnia_less_silica_eV": -1.782, "slab_gap_eV": 3.525, "highest_filled_state_shares": {"O": 0.93, "Si": 0.02, "Hf": 0.01, "Nb": 0.01, "Th": 0.03}, "lowest_empty_state_shares": {"O": 0.3, "Si": 0.01, "Hf": 0.02, "Nb": 0.67, "Th": 0.01}, "threshold_shift_V": 0.079, "largest_force_left_eV_per_angstrom": 0.071, "dopants": {"Nb": {"effective_coordination_number": 4.13, "oxygen_bond_angstrom": 1.881, "share_of_its_oxygens_on_Si": 0.29, "share_of_its_oxygens_on_Hf": 0.33}, "Th": {"effective_coordination_number": 6.0, "oxygen_bond_angstrom": 2.328, "share_of_its_oxygens_on_Si": 0.15, "share_of_its_oxygens_on_Hf": 0.69}}, "Si_O_Si_bridges": 44, "oxygens_on_one_Si": 8, "O_O_bonds": 0}, "structure_from_the_learned_potentials": {"cell_angstrom": [10.5, 10.5, 30.0], "elements": "O O O O O Si Si Si Si O Si Si O O O O O O O O Si Si O O Si Si O O O O Si O O Si Si O O Si O O Si Si Si Si O Si O O O O O O Si Si O O O Si O O O O O Si O O O O O Si O O Hf O Hf Hf Hf Hf O O O O O O O O O O O Hf O O O O O O O O O O O O O O Hf Hf Hf O O O O O Hf Hf Hf O O O O O Hf Hf Hf Hf Hf Hf O Hf O Hf Hf O O O O O Hf Hf O O Hf O O O O Nb O O O O O O O O Nb Nb O Nb Nb Th O O O Nb Th O O O O O O", "tags": "011010011110010011100101011000111100001111111011100001110000000000111001221111211121211221222121121212211212212121211212122122221122111121222112111111111111111111111111111", "positions_angstrom": [[1.5, 6.109, 8.784], [0.262, 10.092, 11.758], [8.45, 9.003, 11.01], [9.453, 1.032, 5.457], [7.25, 9.048, 13.226], [4.208, 8.184, 6.462], [9.647, 2.476, 6.252], [8.252, 8.117, 12.369], [0.548, 8.499, 11.67], [3.587, 9.31, 10.58], [7.09, 4.11, 9.726], [3.072, 6.487, 8.651], [7.533, 4.379, 8.153], [7.873, 6.594, 12.722], [8.498, 3.562, 5.839], [2.8, 2.696, 7.776], [2.281, 1.69, 10.1], [0.726, 3.774, 10.43], [4.406, 7.414, 12.469], [9.347, 2.106, 7.815], [7.524, 4.675, 6.567], [9.86, 4.547, 10.882], [7.769, 8.031, 7.896], [2.03, 3.098, 12.555], [6.704, 9.218, 7.926], [0.147, 6.878, 9.127], [5.37, 6.589, 14.75], [3.265, 4.152, 5.692], [8.193, 6.123, 6.183], [9.105, 8.671, 5.656], [2.147, 3.124, 10.895], [4.963, 4.183, 12.685], [9.311, 0.746, 9.902], [5.974, 10.083, 13.139], [9.963, 10.041, 5.969], [0.976, 9.902, 5.449], [5.645, 8.907, 6.741], [2.952, 1.328, 8.641], [5.564, 10.494, 11.592], [3.509, 3.944, 10.552], [4.46, 7.73, 14.067], [3.395, 7.869, 11.305], [9.254, 10.43, 11.245], [5.067, 4.107, 11.078], [9.706, 5.911, 10.004], [2.338, 2.895, 6.22], [8.465, 0.823, 12.277], [3.52, 6.737, 10.179], [6.081, 5.267, 10.378], [3.351, 7.867, 7.815], [0.69, 3.065, 6.088], [9.98, 10.101, 7.591], [4.397, 5.188, 6.33], [4.898, 10.16, 10.112], [5.919, 9.175, 9.346], [3.854, 1.835, 15.972], [5.934, 4.643, 6.127], [2.359, 10.478, 6.064], [3.961, 5.355, 7.898], [3.424, 9.337, 5.642], [2.252, 0.192, 7.696], [2.692, 1.472, 5.47], [4.458, 0.77, 8.905], [8.807, 7.499, 6.789], [10.143, 7.243, 7.652], [4.354, 6.725, 5.715], [0.416, 8.151, 10.086], [8.482, 3.786, 10.519], [6.006, 2.952, 10.248], [9.003, 0.622, 8.372], [7.481, 0.161, 7.943], [1.98, 7.961, 12.117], [4.001, 5.03, 24.122], [5.151, 3.279, 24.547], [5.651, 3.108, 18.709], [5.602, 7.075, 18.897], [8.404, 0.895, 17.172], [0.471, 10.44, 18.934], [10.401, 3.289, 24.551], [1.692, 1.737, 18.576], [1.198, 2.808, 15.699], [4.152, 10.303, 20.842], [2.709, 3.287, 24.498], [6.899, 8.715, 18.977], [5.472, 5.03, 22.733], [9.408, 10.185, 20.205], [4.326, 3.106, 20.658], [5.471, 8.532, 22.73], [10.398, 10.288, 24.546], [5.536, 10.292, 19.383], [7.956, 10.286, 24.496], [7.998, 8.536, 22.539], [5.472, 1.534, 22.728], [3.954, 6.445, 17.723], [2.706, 10.284, 24.493], [1.621, 10.448, 20.772], [1.37, 8.626, 18.974], [2.75, 1.539, 22.538], [0.479, 5.318, 14.668], [2.749, 8.538, 22.534], [1.41, 4.923, 18.893], [5.148, 10.282, 24.543], [5.146, 6.78, 24.546], [6.936, 3.154, 20.652], [8.307, 8.426, 20.447], [1.337, 10.289, 23.02], [3.062, 1.556, 20.405], [8.0, 5.035, 22.541], [10.397, 6.785, 24.547], [7.017, 1.312, 18.714], [7.954, 6.789, 24.496], [6.905, 6.853, 20.803], [6.59, 3.283, 23.021], [8.248, 1.553, 20.467], [1.34, 3.289, 23.022], [9.396, 3.275, 20.878], [4.253, 7.001, 20.492], [8.001, 1.538, 22.54], [6.92, 10.372, 20.936], [7.958, 3.286, 24.498], [0.341, 6.686, 19.11], [3.999, 8.532, 24.119], [9.249, 8.535, 24.124], [8.013, 5.038, 20.395], [6.586, 6.782, 23.022], [9.252, 5.035, 24.125], [2.705, 6.787, 24.489], [4.004, 1.532, 24.122], [1.638, 6.847, 20.785], [0.195, 3.379, 19.392], [6.588, 10.284, 23.021], [0.221, 8.538, 22.734], [1.139, 6.705, 17.088], [6.162, 5.074, 19.222], [8.376, 2.009, 15.624], [9.386, 4.942, 18.9], [9.253, 1.538, 24.125], [2.927, 8.6, 20.372], [0.222, 1.541, 22.735], [2.75, 5.032, 22.536], [1.335, 6.786, 23.018], [3.147, 4.556, 15.745], [4.327, 8.81, 18.78], [0.22, 5.036, 22.732], [7.372, 9.79, 16.561], [2.765, 2.79, 16.873], [7.328, 3.455, 13.307], [1.622, 3.147, 20.862], [10.032, 4.834, 12.484], [9.244, 7.885, 18.441], [3.055, 7.599, 14.929], [9.063, 7.528, 15.358], [4.86, 9.313, 14.047], [9.914, 7.896, 12.729], [2.74, 6.349, 16.336], [9.228, 6.03, 14.094], [8.106, 5.056, 15.03], [8.14, 8.11, 16.895], [8.034, 1.914, 13.757], [5.743, 4.41, 14.805], [3.728, 3.756, 18.229], [6.078, 3.478, 16.827], [9.544, 1.799, 18.748], [0.836, 3.555, 13.976], [3.264, 5.002, 20.26], [9.989, 10.228, 17.209], [9.441, 6.769, 20.678], [10.002, 2.427, 13.635], [6.372, 0.934, 13.925], [4.422, 1.341, 18.78], [6.802, 6.91, 17.145]]}, "structure_after_r2SCAN": {"cell_angstrom": [10.5, 10.5, 30.0], "elements": "O O O O O Si Si Si Si O Si Si O O O O O O O O Si Si O O Si Si O O O O Si O O Si Si O O Si O O Si Si Si Si O Si O O O O O O Si Si O O O Si O O O O O Si O O O O O Si O O Hf O Hf Hf Hf Hf O O O O O O O O O O O Hf O O O O O O O O O O O O O O Hf Hf Hf O O O O O Hf Hf Hf O O O O O Hf Hf Hf Hf Hf Hf O Hf O Hf Hf O O O O O Hf Hf O O Hf O O O O Nb O O O O O O O O Nb Nb O Nb Nb Th O O O Nb Th O O O O O O", "tags": "011010011110010011100101011000111100001111111011100001110000000000111001221111211121211221222121121212211212212121211212122122221122111121222112111111111111111111111111111", "positions_angstrom": [[1.5, 6.109, 8.784], [0.275, 10.09, 11.746], [8.475, 8.99, 10.909], [9.453, 1.032, 5.457], [7.244, 9.043, 13.118], [4.208, 8.184, 6.462], [9.647, 2.476, 6.252], [8.241, 8.102, 12.261], [0.58, 8.507, 11.624], [3.583, 9.341, 10.551], [7.112, 4.114, 9.711], [3.072, 6.487, 8.651], [7.533, 4.379, 8.153], [7.887, 6.581, 12.614], [8.498, 3.562, 5.839], [2.8, 2.696, 7.776], [2.28, 1.68, 10.091], [0.744, 3.792, 10.32], [4.475, 7.518, 12.404], [9.347, 2.106, 7.815], [7.524, 4.675, 6.567], [9.888, 4.555, 10.803], [7.769, 8.031, 7.896], [2.103, 3.168, 12.44], [6.704, 9.218, 7.926], [0.16, 6.897, 9.114], [5.374, 6.747, 14.713], [3.265, 4.152, 5.692], [8.193, 6.123, 6.183], [9.105, 8.671, 5.656], [2.168, 3.157, 10.79], [4.927, 4.25, 12.565], [9.369, 0.763, 9.885], [6.038, 10.17, 13.072], [9.963, 10.041, 5.969], [0.976, 9.902, 5.449], [5.645, 8.907, 6.741], [2.952, 1.328, 8.641], [5.579, 10.568, 11.542], [3.522, 3.964, 10.399], [4.504, 7.882, 13.988], [3.414, 7.9, 11.266], [9.276, 10.411, 11.2], [5.06, 4.138, 10.97], [9.7, 5.944, 9.981], [2.338, 2.895, 6.22], [8.439, 0.77, 12.214], [3.539, 6.74, 10.172], [6.098, 5.289, 10.308], [3.351, 7.867, 7.815], [0.69, 3.065, 6.088], [9.98, 10.101, 7.591], [4.397, 5.188, 6.33], [4.906, 10.176, 10.094], [5.918, 9.167, 9.343], [4.01, 2.002, 15.637], [5.934, 4.643, 6.127], [2.359, 10.478, 6.064], [3.961, 5.355, 7.898], [3.424, 9.337, 5.642], [2.252, 0.192, 7.696], [2.692, 1.472, 5.47], [4.458, 0.77, 8.905], [8.807, 7.499, 6.789], [10.143, 7.243, 7.652], [4.354, 6.725, 5.715], [0.458, 8.183, 10.038], [8.513, 3.778, 10.476], [6.022, 2.962, 10.214], [9.003, 0.622, 8.372], [7.481, 0.161, 7.943], [1.999, 7.946, 12.08], [4.175, 5.239, 23.795], [5.325, 3.488, 24.22], [5.806, 3.278, 18.452], [5.764, 7.275, 18.604], [8.536, 1.072, 16.901], [0.636, 10.614, 18.613], [10.575, 3.498, 24.224], [1.852, 1.879, 18.271], [1.283, 2.859, 15.508], [4.319, 10.497, 20.529], [2.883, 3.496, 24.17], [7.079, 8.923, 18.663], [5.646, 5.24, 22.406], [9.582, 10.391, 19.915], [4.495, 3.284, 20.371], [5.645, 8.741, 22.403], [10.572, 10.497, 24.218], [5.7, 10.483, 19.075], [8.13, 10.496, 24.169], [8.172, 8.745, 22.212], [5.646, 1.743, 22.401], [4.013, 6.594, 17.571], [2.881, 10.493, 24.166], [1.785, 10.64, 20.458], [1.552, 8.818, 18.65], [2.925, 1.748, 22.211], [0.53, 5.346, 14.556], [2.923, 8.747, 22.206], [1.583, 5.121, 18.599], [5.322, 10.492, 24.216], [5.32, 6.99, 24.218], [7.118, 3.355, 20.34], [8.49, 8.627, 20.135], [1.511, 10.498, 22.693], [3.224, 1.75, 20.081], [8.174, 5.244, 22.214], [10.571, 6.994, 24.22], [7.178, 1.503, 18.437], [8.129, 6.998, 24.169], [7.08, 7.065, 20.468], [6.764, 3.492, 22.694], [8.433, 1.745, 20.156], [1.514, 3.498, 22.695], [9.576, 3.483, 20.56], [4.433, 7.222, 20.23], [8.175, 1.747, 22.213], [7.092, 10.574, 20.622], [8.132, 3.495, 24.17], [0.505, 6.875, 18.828], [4.173, 8.741, 23.792], [9.424, 8.745, 23.797], [8.178, 5.242, 20.078], [6.76, 6.992, 22.694], [9.427, 5.244, 23.798], [2.879, 6.997, 24.162], [4.178, 1.742, 23.794], [1.817, 7.052, 20.471], [0.361, 3.575, 19.07], [6.762, 10.493, 22.694], [0.395, 8.747, 22.407], [1.197, 6.87, 16.808], [6.246, 5.266, 18.968], [8.528, 2.239, 15.407], [9.543, 5.144, 18.595], [9.427, 1.747, 23.798], [3.106, 8.795, 20.052], [0.397, 1.75, 22.407], [2.924, 5.242, 22.209], [1.509, 6.996, 22.69], [3.222, 4.699, 15.533], [4.499, 9.002, 18.46], [0.395, 5.246, 22.405], [7.489, 9.984, 16.273], [2.92, 2.908, 16.584], [7.368, 3.554, 13.09], [1.796, 3.345, 20.527], [10.097, 4.852, 12.395], [9.412, 8.085, 18.195], [3.063, 7.763, 14.782], [9.175, 7.657, 15.171], [4.898, 9.455, 13.991], [9.916, 7.88, 12.626], [2.823, 6.477, 16.148], [9.326, 6.101, 13.987], [8.178, 5.149, 14.915], [8.277, 8.326, 16.672], [8.086, 2.027, 13.58], [5.832, 4.567, 14.599], [3.861, 3.888, 17.958], [6.23, 3.617, 16.596], [9.714, 1.984, 18.441], [0.857, 3.586, 13.798], [3.456, 5.208, 19.94], [10.079, 10.354, 16.938], [9.61, 6.957, 20.408], [10.079, 2.412, 13.37], [6.465, 1.013, 13.86], [4.577, 1.514, 18.464], [6.972, 7.079, 16.903]]}, "run_times": ["melt and quench of 2 cells with the learned potential PET-MAD, 64 runs (171 atoms): 2,318 to 5,538 s each on 4 vCPUs (AMD EPYC, Intel Xeon).", "r²SCAN relaxation, 128 runs (171 atoms): 137 to 704 s each on 16 vCPUs (AMD EPYC, Intel Xeon).", "HSE06 single point, 4 runs (171 atoms): 494 to 1,164 s each on 16 vCPUs (AMD EPYC, Intel Xeon)."]}